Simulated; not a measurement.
{"formula": "KSb", "space_group": "P2_1/c", "property": "relaxed structure and ground state", "method": {"name": "PBE", "program": "dft", "in_general": "The crystal is relaxed with density functional theory in a plane-wave PAW code, using PBE, a GGA functional, with spin. DFT starts from a learned potential's guess (PET-MAD or PET-OMat) where that lies near the starting structure, and from the starting structure too where the guess goes far. A few collinear magnetic orders are tried wherever a moment survives, and the relaxation keeps the starting symmetry unless such an order lowers it. All this is at 0 K, for perfectly ordered crystals, without zero-point energy, spin–orbit coupling, a Hubbard U or long-range dispersion forces."}, "structure": {"cell": {"a": 7.291, "b": 7.086, "c": 13.57, "beta": 114.97}, "sites": [["K", "4e", 0.2195, 0.1005, 0.33], ["K", "4e", 0.2435, 0.6669, 0.5345], ["Sb", "4e", 0.3222, 0.1672, 0.6234], ["Sb", "4e", 0.322, 0.5991, 0.2864]], "relaxed_in": "PBE", "starting_structure": "a measured one from the Crystallography Open Database", "before_relaxation": {"space_group": "P2_1/c", "cell": {"a": 7.156, "b": 6.917, "c": 13.355, "beta": 115.17}, "sites": [["K", "4e", 0.2189, 0.101, 0.3318], ["K", "4e", 0.2395, 0.6668, 0.5317], ["Sb", "4e", 0.3191, 0.1662, 0.6231], ["Sb", "4e", 0.3222, 0.6009, 0.2865]]}}, "values": {"volume_Å3_per_atom": 39.72, "density_g_per_cm3": 3.36, "formation_energy_eV_per_atom": -0.444, "band_gap_eV": 0.66, "least_direct_gap_eV": 0.68, "magnetic_order": "none"}, "measured": ["Measured at an unlisted temperature: a = 7.156 Å, b = 6.917 Å, c = 13.355 Å and β = 115.17° (Zeitschrift für Kristallographie 155, 307, 1981; COD 8103558). The relaxed volume is 6.2% larger. In the measured cell, the relaxed fractional coordinates put every atom within 0.04 Å of its measured place."], "notes_on_the_results": {"notes": ["Relaxed KSb: space group P2_1/c, 16 atoms in the primitive cell, 39.72 Å³ per atom, 3.36 g/cm³", "Neighbours: K1 has 6 Sb at 3.58 to 3.76 Å and 3 K (1 at 3.92, 1 at 4.09 and 1 at 4.50 Å) [1 more Sb at 4.26 Å]. K2 has 7 Sb at 3.60 to 4.38 Å and 4 K at 3.92 to 4.50 Å [1 more Sb at 4.66 Å]. Sb1 has 2 Sb at 2.88 and 2.91 Å (110° apart) and 6 K at 3.59 to 3.94 Å [1 more K at 4.38 Å]. Sb2 has 2 Sb at 2.88 and 2.91 Å (114° apart) and 6 K at 3.58 to 3.73 Å [1 more K at 4.26 Å].", "Formation energy: −0.444 eV per atom, from bcc K (space group Im-3m) and rhombohedral Sb (space group R-3m).", "Magnetism: no moments survive from a start with parallel spins.", "Band gap (PBE): 0.66 eV, indirect, from a point near k = (0.12, 0, 0.25) to a point near k = (0.24, 0, −0.04). At their nearest, the two edges' k-points lie 0.14 Å⁻¹ apart. The least direct gap is 0.68 eV, at a point near k = (0.24, 0, −0.04). Here k is in the reciprocal axes of the conventional cell."]}, "run_times": {"this_calculation": ["PBE single point (16 atoms, 18 k-points, spin-polarised): 36 s on 4 vCPUs (Intel Xeon).", "PBE relaxation, 2 runs (16 atoms): 7 s (60 k-points, 2 steps) and 23 s (36 k-points, 7 steps) on 16 vCPUs (AMD EPYC).", "PBE single point with band energies, 2 runs (16 atoms, 36 k-points): 6 s (bands at 27 k-points) and 12 s (bands at 65 k-points) on 16 vCPUs (AMD EPYC).", "Together these used 15 vCPU-minutes."]}}